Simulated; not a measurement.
{"formula": "Sr2Y4Sb3N2", "space_group": "I4/mmm", "property": "relaxed structure and formation energy", "method": {"name": "r²SCAN+rVV10", "program": "dft"}, "notes": ["A learned potential took the relaxation's first steps, and DFT finished it. No distortion of lower symmetry was looked for, except any that an order of spins or orbitals brings, so the crystal may be unstable against one.", "The values with spin–orbit coupling rest on a further run, with no atom moved. All the others leave it out.", "The hull is built from a list of measured and predicted phases of these elements, in the same method. Most of those were relaxed by a learned potential and then loosely by DFT, which in a few left the potential's cell as it was.", "In our tests the cohesive energies of 22 transition metals missed by 0.4 eV per atom on average, and a compound carries its elements' errors in proportion.", "The states at the Fermi level are averaged over about 0.1 eV.", "A label such as Sb1 counts that element's sites, in the structure's order.", "Our list of phases has no other structure of this formula, so none was compared."], "structure": {"cell": {"a": 4.724, "c": 25.586}, "sites": [["Sr", "4e", 0, 0, 0.3061], ["Y", "8g", 0, 0.5, 0.082], ["Sb", "2a", 0, 0, 0], ["Sb", "4e", 0, 0, 0.1711], ["N", "4e", 0, 0, 0.4081]], "relaxed_in": "r²SCAN+rVV10", "before_relaxation": {"source": "a calculated one from the Alexandria database", "space_group": "I4/mmm", "cell": {"a": 4.76, "c": 25.812}, "sites": [["Sr", "4e", 0, 0, 0.3066], ["Y", "8g", 0, 0.5, 0.0819], ["Sb", "2a", 0, 0, 0], ["Sb", "4e", 0, 0, 0.1708], ["N", "4e", 0, 0, 0.4083]]}}, "values": {"formation_energy_eV_per_atom": -1.454, "energy_above_hull_meV_per_atom": 107, "cohesive_energy_eV_per_atom": 5.02, "band_gap_eV": 0.0, "states_at_fermi_level_per_eV_per_atom": 0.25, "unenhanced_sommerfeld_coefficient_mJ_per_K2_per_mol_of_atoms": 0.59, "density_g_per_cm3": 5.38, "volume_Å3_per_atom": 25.95, "magnetic_order": "none", "formation_energy_with_spin_orbit_eV_per_atom": -1.454, "band_gap_with_spin_orbit_eV": 0.0, "states_at_fermi_level_with_spin_orbit_per_eV_per_atom": 0.25, "dimensions_of_bonding": 3, "is_polar": false, "nearest_neighbours_Å": {"Y–N": 2.38, "Sr–N": 2.61, "Y–Sb": 3.16}, "neighbours": {"Sr": "1 N at 2.61 Å, 5 Sb (4 at 3.39 and 1 at 3.46 Å) and 4 Y at 3.71 Å", "Y": "2 N at 2.38 Å (168° apart), 4 Sb (2 at 3.16 and 2 at 3.28 Å), 4 Y at 3.34 Å and 2 Sr at 3.71 Å", "Sb1": "8 Y at 3.16 Å [distorted cube]", "Sb2": "4 Y at 3.28 Å and 5 Sr (4 at 3.39 and 1 at 3.46 Å)", "N": "4 Y at 2.38 Å and 1 Sr at 2.61 Å [NY₄Sr square pyramid]"}, "lowest_mixture_of_other_formulas": [{"formula": "YN", "space_group": "Fm-3m", "share_of_atoms": 0.364, "formation_energy_eV_per_atom": -2.035, "structure_is_from": "the Materials Project"}, {"formula": "Sr5Sb3", "space_group": "P6_3/mcm", "share_of_atoms": 0.291, "formation_energy_eV_per_atom": -1.224, "structure_is_from": "the Materials Project"}, {"formula": "YSb", "space_group": "Fm-3m", "share_of_atoms": 0.273, "formation_energy_eV_per_atom": -1.405, "structure_is_from": "the Materials Project"}, {"formula": "Y5Sb3", "space_group": "P6_3/mcm", "share_of_atoms": 0.073, "formation_energy_eV_per_atom": -1.117, "structure_is_from": "the Materials Project"}], "energy_above_that_mixture_meV_per_atom": 107}, "notes_on_the_results": {"notes": ["The formation energy is relative to fcc Sr (ferromagnetic in r²SCAN+rVV10, unlike the real metal; the moments lower that metal by about 8 meV per Sr atom), hcp Y (ferromagnetic in r²SCAN+rVV10, unlike the real metal; the moments lower that metal by about 40 meV per Y atom), rhombohedral Sb and N₂ molecules.", "No lower state came from starting with parallel spins."], "on_the_method": {"known_error": "On compounds with a large volume per atom in our tests, it missed measured formation enthalpies by 0.06 eV per atom and volumes by 1.7% on average. Its competing phases and elements may have used any of our builds. Put on one zero, their energies agreed within 0.13 meV per atom in nine of ten, but about one magnetic run in fifty ended in another state."}}, "run_times": {"relaxation_and_ground_state": ["The learned potential PET-MAD, first guess at the structure, which DFT may not use (11 atoms): 12 s on 4 vCPUs (AMD EPYC).", "r²SCAN+rVV10 single point, 5 runs (11 atoms): from 12 s (128 k-points, light settings) to 25 s (324 k-points) on 4 vCPUs (Intel Xeon), summing to 1.7 min.", "r²SCAN+rVV10 relaxation (11 atoms, 128 k-points, 6 steps): 8 s on 16 vCPUs (Intel Xeon).", "r²SCAN+rVV10 single point with band energies (11 atoms, 144 k-points, bands at 87 k-points): 19 s on 16 vCPUs (Intel Xeon).", "r²SCAN+rVV10 single point with density of states (11 atoms, 72 k-points, 576-point k-mesh for the density of states): 9 s on 16 vCPUs (Intel Xeon).", "r²SCAN+rVV10+SOC single point with density of states (11 atoms, 72 k-points, 576-point k-mesh for the density of states): 17 s on 16 vCPUs (AMD EPYC).", "Together these used 22 vCPU-minutes."]}}